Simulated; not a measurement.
{"formula": "Zn2OsCl8", "space_group": "P-1", "property": "effective masses", "method": {"name": "r²SCAN+rVV10 without spin–orbit coupling or phonons, as the bare bands' conductivity masses, averaged over each edge's carriers at 300 K", "program": "The DFT code and BoltzTraP2 26.3.1"}, "notes": ["A carrier's mass is the harmonic mean over directions.", "The distance to the next band is the least at one k-point, among the states within 0.1 eV of the edge.", "Spin–orbit coupling on its heavy atoms can change the masses markedly.", "The moments are held in their order, which a real crystal may have lost at 300 K. Another order, even of nearly the same energy, can halve or double a heavy mass.", "Values are capped at 50 mₑ. A heavier mass is only rough, and the interpolation's noise can make it far too light.", "The remaining notes are on the crystal's structure and ground state.", "Without a U, the gap in r²SCAN+rVV10 of a compound with moments on an open d shell can be several times too narrow.", "With spin–orbit coupling a gap in r²SCAN+rVV10 is usually too narrow, so it needn't be nearer the real one than the gap without.", "The magnetic orders were compared without spin–orbit coupling, which is strong on Os, and can change which is lowest.", "r²SCAN+rVV10 can choose the wrong magnetic order, or give one to a crystal that really has none."], "caution": "Some of these results are doubtful; see the notes after them.", "values": {"electron_mass_mₑ": 13, "electron_masses_by_direction_mₑ": {"along a": 4.5, "along b": "over 50", "normal to the ab plane": "over 50"}, "electron_mass_within_layers_mₑ": 8.8, "electron_density_of_states_mass_mₑ": 12, "effective_density_of_conduction_states_at_300_K_per_cm3": 1e+21, "distance_to_the_next_conduction_band_of_its_spin_eV": 0.23, "hole_mass_mₑ": 3.6, "hole_masses_by_direction_mₑ": {"at 4° from a": 1.7, "at 4° from b": 4.2, "normal to the ab plane": "over 50"}, "hole_mass_within_layers_mₑ": 3.1, "hole_density_of_states_mass_mₑ": 5.8, "effective_density_of_valence_states_at_300_K_per_cm3": 3.5e+20, "distance_to_the_next_valence_band_of_its_spin_eV": 0.33}, "structure": {"cell": {"a": 6.073, "b": 6.69, "c": 6.876, "alpha": 64.33, "beta": 89.47, "gamma": 89.9}, "sites": [["Zn", "2i", 0.4752, 0.7203, 0.2898], ["Os", "1a", 0, 0, 0], ["Cl", "2i", 0.1637, 0.6507, 0.1176], ["Cl", "2i", 0.1707, 0.1102, 0.6676], ["Cl", "2i", 0.3145, 0.1029, 0.1298], ["Cl", "2i", 0.3547, 0.6165, 0.6404]], "relaxed_in": "r²SCAN+rVV10", "starting_structure": "a calculated one from the Alexandria database"}, "ground_state": {"method": "r²SCAN+rVV10", "program": "dft", "energy_above_hull_meV_per_atom": 20, "magnetic_order": "antiferromagnetic"}, "notes_on_the_results": {"notes": ["Electrons: 4.49 mₑ along a, 80 along b and 310 normal to the ab plane, with a harmonic mean of 12.6. Within the layers the mass runs from 4.49 mₑ along a to 180 along [01−1], with a harmonic mean of 8.76, or 8.24 with the heavier counted as 50. Their density-of-states mass, with all bands and valleys, is 11.7 mₑ. At the edge's own wavevector, the next band of its spin lies 0.34 eV higher. Among the states within 0.1 eV of the edge, that vertical distance falls to about 0.23 eV.", "Holes: 1.72 mₑ at 4° from a, 4.17 at 4° from b and 150 normal to the ab plane, with a harmonic mean of 3.62. Within the layers the mass runs from 1.72 mₑ at 2° from a to 14.3 at 2° from [01−1], with a harmonic mean of 3.08. Their density-of-states mass, with all bands and valleys, is 5.79 mₑ. At the edge's own wavevector, the next band of its spin lies 0.49 eV lower. Among the states within 0.1 eV of the edge, that vertical distance falls to about 0.33 eV.", "The gap of these bands, 0.58 eV, is well under HSE06's, 1.70, so their edges may be other states than the real ones, or have other shapes.", "The magnetic cell is twice as large as the crystal's primitive cell. That folds the bands, so the next band can be the same one, brought from another wavevector.", "The remaining notes are on the crystal's structure and ground state.", "The crystal's relaxation began in space group C2/m with 11 atoms in the primitive cell, and didn't keep that symmetry.", "By the formula's charges, its Os has four 5d electrons, and in an octahedron spin–orbit coupling usually leaves such an ion with no moment (J = 0). So the real crystal may well have no moments on Os, and no order of them. In our tests K₂OsBr₆ and Ba₂YIrO₆ kept their moments even with the coupling, though both are really non-magnetic (Warzanowski et al., doi:10.1103/PhysRevB.108.125120, 2023; and Hammerath et al., arXiv:1707.06027, 2017)."], "on_the_method": {"known_error": "We have no test on magnets or on bands as narrow as its electrons' and holes', whose masses depend strongly on the functional, and whose real carriers often hop as small polarons."}}, "run_times": {"this_property": ["r²SCAN+rVV10 single point with band energies, 5 runs (22 atoms, 90 k-points, spin-polarised): from 69 s (bands at 55 k-points) to 4.8 min (bands at 258 k-points) on 16 vCPUs (Intel Xeon), summing to 12 min.", "r²SCAN+rVV10 single point with band energies (22 atoms, 90 k-points, bands at 2 k-points, spin-polarised): 3.1 min on 4 vCPUs (Intel Xeon).", "BoltzTraP2, band interpolation and Boltzmann transport (22 atoms, 8 bands, 564 irreducible k-points): 6 s on 4 vCPUs (Intel Xeon).", "Together these used 3.4 vCPU-hours."]}}